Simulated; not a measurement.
{"formula": "Hf3TiC2Se2", "space_group": "P3m1", "property": "plasma frequency and Fermi velocity", "method": {"name": "r²SCAN", "program": "The DFT code and BoltzTraP2 26.3.1", "known_error": "In our tests on 28 metals, its plasma frequencies missed the measured ones by 13% in the median and were mostly too high, most of all in the magnets Fe and FeSn, at 1.7 and 2.6 times the measured."}, "notes": ["BoltzTraP2 interpolated the bands from 1440 irreducible k-points. The sums over the Fermi surface are at 300 K, without spin–orbit coupling. The plasma frequency is Drude's, unscreened. All electrons are taken to have one mean free path λ, which isn't calculated. Correlations that make electrons heavier are left out."], "values": {"plasma_frequency_eV": 2.8, "rms_fermi_velocity_1e5_m_per_s": 4.82, "resistivity_times_mean_free_path_1e-16_ohm_m2": 34.6, "lowest_plasma_frequency_eV": 2.1, "highest_plasma_frequency_eV": 3.08, "resistivity_times_mean_free_path_along_best_axis_1e-16_ohm_m2": 28.0, "resistivity_times_mean_free_path_along_worst_axis_1e-16_ohm_m2": 65.0}, "structure": {"cell": {"a": 3.402, "c": 12.196}, "sites": [["Hf", "1a", 0, 0, 0], ["Hf", "1a", 0, 0, 0.3182], ["Hf", "1b", "1/3", "2/3", 0.5132], ["Ti", "1b", "1/3", "2/3", 0.8182], ["C", "1c", "2/3", "1/3", 0.4153], ["C", "1c", "2/3", "1/3", 0.9049], ["Se", "1a", 0, 0, 0.6704], ["Se", "1b", "1/3", "2/3", 0.1599]], "relaxed_in": "r²SCAN", "starting_structure": "a calculated one from the Open Quantum Materials Database"}, "ground_state": {"method": "r²SCAN", "program": "dft", "energy_above_hull_meV_per_atom": 8, "magnetic_order": "none"}, "notes_on_the_results": {"notes": ["The plasma frequency is 3.08 eV in the ab plane and 2.10 along c, with a root mean square of 2.80. On their own k-mesh, these sums have 0.20 states per eV and atom at the Fermi level.", "The resistivity times λ is 28.0 × 10⁻¹⁶ Ω m² in the ab plane and 65.0 along c, with a harmonic mean of 34.6."]}, "run_times": {"this_property": ["r²SCAN single point with band energies (8 atoms, 450 k-points, bands at 88 k-points): 29 s on 4 vCPUs (AMD EPYC).", "r²SCAN single point with band energies, 6 runs (8 atoms, 450 k-points): from 15 s (bands at 220 k-points) to 42 s (bands at 1,440 k-points) on 16 vCPUs (AMD EPYC), summing to 2.3 min.", "BoltzTraP2, band interpolation and Boltzmann transport, 4 runs (8 atoms, 5 bands): from 5 s (88 irreducible k-points) to 16 s (1,440 irreducible k-points) on 4 vCPUs (AMD EPYC), summing to 33 s.", "Together these used 41 vCPU-minutes."]}}